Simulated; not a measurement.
{"formula": "C8H3NOS2", "space_group": "P2_1/c", "property": "electric field gradients and quadrupole couplings", "method": {"name": "r²SCAN+rVV10", "program": "dft", "known_error": "In our tests on 74 crystals, 83 quadrupole couplings of various elements lay typically 10% from the measured ones, and within 25% four times in five, though small ones can be far off."}, "notes": ["The gradients are for atoms at rest. Vzz is the tensor's principal value of largest size. A coupling is the size of eQVzz/h, for the isotope's tabulated quadrupole moment Q (Stone, IAEA, INDC(NDS)-0833, 2021). A site's number counts its element's sites in the structure's order.", "Our tests had no ²H, and no ¹⁴N in a molecule. Where water or a CH₃, NH₃ or NH₄ group turns, a measured coupling is an average, and can be far smaller.", "The remaining notes are on the crystal's structure and ground state.", "In a crystal of molecules, the gap in r²SCAN+rVV10 was typically 35 to 45% narrower than by G₀W₀ in our tests."], "caution": "Some of these results are doubtful; see the notes after them.", "structure": {"cell": {"a": 3.779, "b": 14.75, "c": 13.547, "beta": 92.91}, "sites": [["C", "4e", 0.0344, 0.1418, 0.009], ["C", "4e", 0.1095, 0.6675, 0.4003], ["C", "4e", 0.1737, 0.7402, 0.8822], ["C", "4e", 0.181, 0.6027, 0.3286], ["C", "4e", 0.2279, 0.5639, 0.8915], ["C", "4e", 0.3069, 0.7143, 0.7917], ["C", "4e", 0.3126, 0.6301, 0.2395], ["C", "4e", 0.3766, 0.721, 0.2205], ["H", "4e", 0.1334, 0.5317, 0.3439], ["H", "4e", 0.3676, 0.5808, 0.1832], ["H", "4e", 0.4823, 0.742, 0.1512], ["O", "4e", 0.2229, 0.0145, 0.4164], ["N", "4e", 0.1582, 0.1236, 0.9351], ["S", "4e", 0.0887, 0.6555, 0.9664], ["S", "4e", 0.3738, 0.5989, 0.7753]], "relaxed_in": "r²SCAN+rVV10", "starting_structure": "a measured one from the Crystallography Open Database"}, "values": {"sites": {"C1": {"Vzz_1e21_V_per_m2": -3.59, "asymmetry": 0.08}, "C2": {"Vzz_1e21_V_per_m2": -1.55, "asymmetry": 0.23}, "C3": {"Vzz_1e21_V_per_m2": -1.79, "asymmetry": 0.24}, "C4": {"Vzz_1e21_V_per_m2": 3.01, "asymmetry": 0.37}, "C5": {"Vzz_1e21_V_per_m2": -2.55, "asymmetry": 0.75}, "C6": {"Vzz_1e21_V_per_m2": -2.14, "asymmetry": 0.05}, "C7": {"Vzz_1e21_V_per_m2": 3.08, "asymmetry": 0.14}, "C8": {"Vzz_1e21_V_per_m2": 2.96, "asymmetry": 0.33}, "H1": {"Vzz_1e21_V_per_m2": 2.77, "asymmetry": 0.07, "isotope": "2H", "quadrupole_coupling_size_MHz": 0.191, "highest_NQR_line_MHz": 0.147}, "H2": {"Vzz_1e21_V_per_m2": 2.84, "asymmetry": 0.07, "isotope": "2H", "quadrupole_coupling_size_MHz": 0.196, "highest_NQR_line_MHz": 0.151}, "H3": {"Vzz_1e21_V_per_m2": 2.83, "asymmetry": 0.06, "isotope": "2H", "quadrupole_coupling_size_MHz": 0.195, "highest_NQR_line_MHz": 0.15}, "O": {"Vzz_1e21_V_per_m2": -12.7, "asymmetry": 0.17, "isotope": "17O", "quadrupole_coupling_size_MHz": 7.88, "highest_NQR_line_MHz": 2.35}, "N": {"Vzz_1e21_V_per_m2": -8.11, "asymmetry": 0.17, "Vzz_axis": "towards a neighbouring C", "isotope": "14N", "quadrupole_coupling_size_MHz": 4.01, "highest_NQR_line_MHz": 3.18}, "S1": {"Vzz_1e21_V_per_m2": 17.6, "asymmetry": 0.98, "isotope": "33S", "quadrupole_coupling_size_MHz": 29.5, "highest_NQR_line_MHz": 17.0}, "S2": {"Vzz_1e21_V_per_m2": 17.7, "asymmetry": 0.98, "isotope": "33S", "quadrupole_coupling_size_MHz": 29.7, "highest_NQR_line_MHz": 17.1}}}, "ground_state": {"method": "r²SCAN+rVV10", "program": "dft", "energy_above_hull_meV_per_atom": 289, "magnetic_order": "none"}, "notes_on_the_results": {"notes": ["By Löwdin's projections, N's p orbital along the axis of Vzz holds 1.49 electrons, and the two across it 1.11 each on average. These counts move charge from anions to cations, so they compare only between sites with like neighbours, and to about 0.03 electron. In our tests such counts followed large changes of a gradient, but not always those of about 10%.", "Where the asymmetry is near 1, Vzz's sign and axis say little."]}, "run_times": {"this_property": ["r²SCAN+rVV10 single point with electric field gradients (60 atoms, 56 k-points): 25 s on 16 vCPUs (AMD EPYC).", "r²SCAN+rVV10 single point (60 atoms, 56 k-points): 39 s on 16 vCPUs (AMD EPYC).", "Together these used 17 vCPU-minutes."]}}